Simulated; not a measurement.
{"material": "amorphous Pr₀.₆Ge₀.₄O₁.₇ on GaN", "family": "amorphous insulators on GaN and silicon carbide", "design": {"channel": "GaN", "host": "Pr", "guest": "Ge", "share": 0.4, "nitrogen": 0}, "what": "one cell of amorphous Pr₀.₆Ge₀.₄O₁.₇", "formula": "Pr22Ge15O63", "method": "Quenched from the melt with the learned potential PET-MAD, which also gave the vibrations, and relaxed with its cell in r²SCAN (our DFT code). The gap with vibrations is from one snapshot, so its difference from the gap at rest is noisy. A gap is at Γ. It passes over one filled level for every 20 anions, and up to as many empty ones that are spread over fewer than ten atoms. The optical permittivity is from r²SCAN in VASP.", "check_against_measurements": {"summary": "Barriers for holes were compared with 18 photoemission values from three groups, mostly of simple oxides on GaN. A change of insulator within one group's values was 0.63 eV off, against 1.03 eV for predicting no change, but among the metal oxides alone it was hardly better than predicting no change. Barriers for electrons failed the same check (1.6 eV off, no better than no change), and oxynitrides, the interface's own dipole and the other properties are unchecked.", "properties": {"barrier for holes": {"bar": "missed, with an error in a change of 0.63 eV, where 0.5 was allowed and predicting no change gives 1.03", "least_change_taken_as_resolved": "0.65 eV"}}, "failed": {"barrier for electrons": "an error in a change of 1.63 eV, against a bar of 0.50 and 1.60 for predicting no change"}}, "known_limit": "Against 12 measured cases on GaN and SiC, ten of this method's conduction edges were within about 0.8 eV, as often high as low. MgO's was about 3 eV too low, and that of an oxide of Al and Ti 1.5 eV too high. So a change in the barrier for electrons between insulators was no better than predicting none. Where our DFT code holds a lanthanide's 4f shell in the core, it uses pslibrary's PAW files with an added f projector. That projector was set by agreement with VASP, so a repeat in VASP isn't wholly independent.", "caveats": ["The learned potential treated Pr as La. DFT has Pr with its 4f shell in the core, so the edges leave out any 4f levels.", "By our own rule, a cell is partly crystallised if its cations' strongest Bragg peak is over half a perfect crystal's. Glassy ones have 0.15 to 0.4 of it, and some lie between.", "The hybrid's gaps of these glasses can miss those of real films by about 2 eV either way. Silica's is 9.9 eV against a measured 8.9 (Afanas'ev and Stesmans, 2000), and MgO's barriers on GaN are 2.3 eV for holes and 0.1 for electrons, against a measured 1.2 and 2.8 (Supardan and colleagues, 2019)."], "quench_ps": 15.0, "partly_crystallised": false, "density_g_cm3": 5.811, "optical_permittivity_zz": 3.651, "gap_ev": {"r2scan": 3.803, "hse06": 4.87, "dielectric_dependent_pbe0": 5.836, "dielectric_dependent_pbe0_with_vibrations": 5.387}, "cations": {"Ge": {"anions_around": 4.2, "median_bond_angstrom": 1.766}, "Pr": {"anions_around": 7.409, "median_bond_angstrom": 2.497}}, "largest_force_left_ev_angstrom": 0.033, "structure_from_learned_potential": {"lattice_angstrom": [[11.562, 0.0, 0.0], [0.0, 11.562, 0.0], [0.0, 0.0, 11.562]], "sites_fractional": [["Ge", 0.7339, 0.4547, 0.1109], ["Ge", 0.0772, 0.6615, 0.5445], ["Ge", 0.4988, 0.2136, 0.6935], ["Pr", 0.24, 0.745, 0.782], ["Pr", 0.9666, 0.255, 0.0197], ["O", 0.6703, 0.527, 0.2293], ["O", 0.1224, 0.3812, 0.0987], ["Ge", 0.5001, 0.3038, 0.0797], ["O", 0.0686, 0.0249, 0.4475], ["O", 0.5218, 0.2972, 0.2294], ["O", 0.4974, 0.9217, 0.1358], ["O", 0.205, 0.8788, 0.5595], ["O", 0.5196, 0.1687, 0.0205], ["Ge", 0.1246, 0.6363, 0.2763], ["O", 0.0346, 0.7749, 0.638], ["O", 0.9136, 0.9869, 0.2728], ["O", 0.0862, 0.729, 0.1661], ["O", 0.3934, 0.405, 0.0489], ["Pr", 0.3486, 0.4666, 0.6204], ["O", 0.6257, 0.3878, 0.0224], ["Pr", 0.5173, 0.6123, 0.9069], ["O", 0.9822, 0.2117, 0.6297], ["Ge", 0.7992, 0.5258, 0.867], ["O", 0.2171, 0.6286, 0.5861], ["Pr", 0.3, 0.749, 0.0926], ["O", 0.1108, 0.872, 0.9078], ["Pr", 0.9752, 0.4063, 0.6841], ["Pr", 0.6269, 0.9959, 0.4984], ["O", 0.5042, 0.0524, 0.329], ["O", 0.8644, 0.4076, 0.1647], ["O", 0.0809, 0.3277, 0.8556], ["O", 0.5283, 0.688, 0.3602], ["O", 0.7024, 0.9047, 0.3241], ["O", 0.8557, 0.363, 0.4798], ["O", 0.7824, 0.1958, 0.0712], ["Pr", 0.4481, 0.4959, 0.2616], ["Pr", 0.1806, 0.1952, 0.7189], ["O", 0.7201, 0.163, 0.3819], ["O", 0.6955, 0.5566, 0.4995], ["O", 0.3029, 0.1061, 0.2373], ["Pr", 0.4551, 0.9743, 0.923], ["O", 0.0617, 0.0707, 0.0571], ["O", 0.612, 0.7846, 0.9533], ["O", 0.5225, 0.1759, 0.5459], ["O", 0.2711, 0.3698, 0.3058], ["Ge", 0.1343, 0.3625, 0.2468], ["Ge", 0.3245, 0.9716, 0.6021], ["Pr", 0.3362, 0.7513, 0.4415], ["O", 0.3704, 0.2858, 0.7268], ["O", 0.2687, 0.9483, 0.065], ["Pr", 0.679, 0.0853, 0.1924], ["O", 0.3062, 0.876, 0.2827], ["O", 0.7671, 0.5734, 0.0123], ["Ge", 0.0467, 0.9188, 0.5542], ["O", 0.4349, 0.9121, 0.5188], ["O", 0.9282, 0.5946, 0.8192], ["O", 0.673, 0.0067, 0.9551], ["O", 0.6611, 0.7876, 0.5579], ["O", 0.8452, 0.7216, 0.301], ["Pr", 0.8204, 0.7246, 0.6644], ["Pr", 0.3817, 0.2153, 0.3928], ["Pr", 0.6426, 0.746, 0.1801], ["O", 0.7919, 0.0731, 0.6085], ["O", 0.3834, 0.7717, 0.9127], ["O", 0.023, 0.9936, 0.6871], ["O", 0.0628, 0.4985, 0.3019], ["Ge", 0.7366, 0.8714, 0.9456], ["Pr", 0.2243, 0.4448, 0.9333], ["Pr", 0.6553, 0.3378, 0.5066], ["Pr", 0.6949, 0.203, 0.8869], ["O", 0.4685, 0.4043, 0.4519], ["O", 0.693, 0.5865, 0.779], ["O", 0.3494, 0.5536, 0.8034], ["O", 0.2429, 0.1002, 0.8858], ["O", 0.3392, 0.9284, 0.7445], ["O", 0.1629, 0.3865, 0.6364], ["O", 0.8864, 0.134, 0.8429], ["O", 0.8108, 0.8336, 0.0738], ["O", 0.0575, 0.2365, 0.2829], ["Pr", 0.9803, 0.7349, 0.9809], ["Ge", 0.8514, 0.8677, 0.3424], ["Ge", 0.1638, 0.003, 0.9668], ["Pr", 0.9138, 0.1737, 0.4259], ["O", 0.0991, 0.7197, 0.4037], ["O", 0.29, 0.1118, 0.5627], ["O", 0.1662, 0.6387, 0.9495], ["O", 0.6126, 0.3155, 0.709], ["O", 0.902, 0.867, 0.4921], ["O", 0.2757, 0.6227, 0.2743], ["Ge", 0.4016, 0.9876, 0.2348], ["Ge", 0.5895, 0.6653, 0.501], ["O", 0.9556, 0.5753, 0.5487], ["Ge", 0.908, 0.0958, 0.7008], ["O", 0.4765, 0.6413, 0.1094], ["Pr", 0.8531, 0.5229, 0.3567], ["Pr", 0.1206, 0.0103, 0.2454], ["O", 0.8302, 0.3788, 0.8651], ["O", 0.8327, 0.8308, 0.8353], ["O", 0.5366, 0.0933, 0.7739], ["O", 0.461, 0.6428, 0.5785]]}, "structure_after_r2scan": {"lattice_angstrom": [[11.693, 0.123, -0.116], [0.123, 11.42, 0.024], [-0.116, 0.024, 11.124]], "sites_fractional": [["Ge", 0.7286, 0.409, 0.1134], ["Ge", 0.0822, 0.6596, 0.5434], ["Ge", 0.5019, 0.2099, 0.687], ["Pr", 0.2547, 0.7484, 0.773], ["Pr", 0.9703, 0.2598, 0.0291], ["O", 0.6679, 0.4657, 0.2493], ["O", 0.1217, 0.385, 0.0945], ["Ge", 0.4823, 0.2989, 0.0623], ["O", 0.0631, 0.0237, 0.4585], ["O", 0.5043, 0.2805, 0.2186], ["O", 0.5097, 0.9155, 0.1362], ["O", 0.2088, 0.8753, 0.5646], ["O", 0.5134, 0.1618, 0.0045], ["Ge", 0.128, 0.6477, 0.2699], ["O", 0.0444, 0.7679, 0.6517], ["O", 0.9126, 0.9815, 0.2757], ["O", 0.0949, 0.7546, 0.162], ["O", 0.3695, 0.3985, 0.0483], ["Pr", 0.3501, 0.4624, 0.6186], ["O", 0.5959, 0.3895, 0.0065], ["Pr", 0.5283, 0.6054, 0.901], ["O", 0.9823, 0.208, 0.6344], ["Ge", 0.7957, 0.5305, 0.8826], ["O", 0.2247, 0.6261, 0.5762], ["Pr", 0.3067, 0.7477, 0.0806], ["O", 0.1469, 0.879, 0.9184], ["Pr", 0.963, 0.4044, 0.6894], ["Pr", 0.624, 0.9963, 0.5015], ["O", 0.4921, 0.0497, 0.3196], ["O", 0.8768, 0.4217, 0.1532], ["O", 0.0615, 0.3221, 0.8604], ["O", 0.5305, 0.6825, 0.3566], ["O", 0.7003, 0.9093, 0.3218], ["O", 0.8537, 0.3608, 0.4882], ["O", 0.753, 0.2483, 0.09], ["Pr", 0.4472, 0.4891, 0.253], ["Pr", 0.1787, 0.1963, 0.7167], ["O", 0.7139, 0.165, 0.3805], ["O", 0.702, 0.5561, 0.5045], ["O", 0.2812, 0.0944, 0.2442], ["Pr", 0.4798, 0.9628, 0.9159], ["O", 0.0712, 0.0604, 0.0738], ["O", 0.6219, 0.7968, 0.939], ["O", 0.5199, 0.1758, 0.5345], ["O", 0.2606, 0.3756, 0.3192], ["Ge", 0.1278, 0.3714, 0.2492], ["Ge", 0.3222, 0.9775, 0.5992], ["Pr", 0.3429, 0.747, 0.4407], ["O", 0.3716, 0.2758, 0.7218], ["O", 0.3114, 0.962, 0.0562], ["Pr", 0.6519, 0.092, 0.1934], ["O", 0.3088, 0.8648, 0.2715], ["O", 0.7325, 0.5565, 0.0241], ["Ge", 0.0472, 0.9139, 0.5669], ["O", 0.4352, 0.9113, 0.5246], ["O", 0.9249, 0.5966, 0.8378], ["O", 0.6937, 0.0151, 0.9782], ["O", 0.6605, 0.7898, 0.5598], ["O", 0.8341, 0.7172, 0.3057], ["Pr", 0.8242, 0.72, 0.6611], ["Pr", 0.3747, 0.213, 0.3836], ["Pr", 0.6441, 0.7458, 0.1754], ["O", 0.7961, 0.0701, 0.6089], ["O", 0.4007, 0.7704, 0.9024], ["O", 0.027, 0.9917, 0.7038], ["O", 0.0606, 0.5149, 0.2972], ["Ge", 0.7501, 0.8758, 0.9454], ["Pr", 0.2143, 0.443, 0.9157], ["Pr", 0.652, 0.34, 0.491], ["Pr", 0.6916, 0.2114, 0.8828], ["O", 0.4642, 0.4082, 0.4482], ["O", 0.6993, 0.5938, 0.7774], ["O", 0.3576, 0.5496, 0.8029], ["O", 0.23, 0.1361, 0.9029], ["O", 0.3316, 0.9548, 0.7528], ["O", 0.1641, 0.3996, 0.6698], ["O", 0.8793, 0.1356, 0.8548], ["O", 0.8232, 0.8124, 0.0696], ["O", 0.0396, 0.256, 0.2872], ["Pr", 0.9962, 0.7546, 0.9653], ["Ge", 0.8465, 0.8647, 0.3454], ["Ge", 0.1833, 0.0174, 0.979], ["Pr", 0.91, 0.1714, 0.425], ["O", 0.1021, 0.7322, 0.402], ["O", 0.2811, 0.1156, 0.5486], ["O", 0.1729, 0.6431, 0.94], ["O", 0.6085, 0.3171, 0.7051], ["O", 0.9046, 0.8585, 0.5004], ["O", 0.2763, 0.623, 0.2655], ["Ge", 0.3906, 0.9844, 0.2156], ["Ge", 0.5927, 0.6629, 0.5045], ["O", 0.9627, 0.5747, 0.5485], ["Ge", 0.9083, 0.093, 0.7099], ["O", 0.4827, 0.6384, 0.1058], ["Pr", 0.8546, 0.515, 0.3481], ["Pr", 0.1172, 0.9764, 0.262], ["O", 0.8237, 0.3804, 0.8657], ["O", 0.8425, 0.8492, 0.825], ["O", 0.557, 0.0854, 0.7608], ["O", 0.466, 0.6411, 0.5845]]}, "run_times": ["r²SCAN and HSE06 on the channel's crystal in our DFT code (4 atoms): 11 s on 16 vCPUs (Intel Xeon).", "melt, quench and vibrations of the glass with PET-MAD, 6 runs (100 atoms): 1,585 to 2,849 s each on 4 vCPUs (AMD EPYC).", "r²SCAN relaxation of the glass in our DFT code, 6 runs (100 atoms): 306 to 564 s each on 16 vCPUs (Intel Xeon).", "levels of the glass in our DFT code, once with HSE06 and twice with dielectric-dependent PBE0, 6 runs (100 atoms): 336 to 656 s each on 16 vCPUs (Intel Xeon).", "melt and quench of the insulator on the channel with PET-MAD, 10 runs (285 atoms): 837 to 1,664 s each on 16 vCPUs (AMD EPYC, Intel Xeon).", "r²SCAN relaxation of the stack in our DFT code, 10 runs (375 atoms): 678 to 1,646 s each on 16 vCPUs (Intel Xeon)."]}